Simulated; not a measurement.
{"formula": "Fe2CoGe", "space_group": "P4/mmm", "property": "magnetic moments under pressure", "method": {"name": "r²SCAN, from cells of slightly less and more volume with the shape and atoms relaxed, at 0 K", "program": "dft", "known_error": "In our tests of r²SCAN on three strongly magnetic metals, the net moment's fall with pressure was within 12% of the measured one in two of them, but three times too small in YFe₂, and in 29 crystals whose d ln m/d ln V was 1 or more, another meta-GGA found no magnetic order in half, and typically differed by a factor of two in the rest."}, "notes": ["The remaining notes are on the crystal's structure and ground state.", "r²SCAN puts the magnetic metals Cr, Fe and Co too low in energy beside many of their compounds, so one that has been made can seem unstable, most of all where that element is among its competing phases.", "r²SCAN can give a metal moments that are too large, or that the real one lacks, and can choose the wrong order."], "values": {"log_moment_slope_with_log_volume": 0.8, "hydrostatic_bulk_modulus_GPa": 142}, "structure": {"cell": {"a": 3.607, "c": 3.755}, "sites": [["Fe", "2e", 0, 0.5, 0.5], ["Co", "1a", 0, 0, 0], ["Ge", "1c", 0.5, 0.5, 0]], "relaxed_in": "r²SCAN", "starting_structure": "a calculated one from the Alexandria database"}, "ground_state": {"method": "r²SCAN", "program": "dft", "energy_above_hull_meV_per_atom": 91, "magnetic_order": "ferromagnetic"}, "notes_on_the_results": {"notes": ["With 2% less and more volume (steps of 0.02 in ln V), and the shape and atoms relaxed, in the same magnetic order, the pressure changes by +2.94 and −2.73 GPa, which is a bulk modulus of 142 GPa. Each 1% of volume changes a by 0.39% and c by 0.21%.", "The integral of the spin density's size, which is 2.00 μB per atom, changes by −1.67% when squeezed and by +1.52% when stretched, so d ln m/d ln V is 0.80. The net moment changes by −0.137 and +0.125 μB per formula unit.", "The remaining notes are on the crystal's structure and ground state.", "Another structure of this formula, one built by analogy with a form of Fe₂CoSi, in space group F-43m, lies 43 meV per atom below the crystal."]}, "run_times": {"this_property": ["r²SCAN relaxation in a fixed cell, 5 runs (4 atoms, 4,056 k-points, spin-polarised, 1 step): 12 to 15 s each on 16 vCPUs (AMD EPYC), summing to 68 s."]}}